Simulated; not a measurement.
{"film": "amorphous In–Zn oxide (In:Zn = 1:2)", "defect": "one added H", "method": "Plane-wave PAW DFT in VASP 6.6.1, with the potentials In_d, Ga_d_GW, Zn, O and H, at 450 eV, in a periodic amorphous cell of about 72 metal atoms, made self-consistent at the one k-point (¼, ¼, ¼). Each run begins with a rough one in PBEsol, which in a charged cell gives a BRMIX warning, as it starts from neutral atoms. Every run is a single point at a structure that r²SCAN relaxed in our DFT code, in a cell that a learned potential had quenched. A defect's structure is a minimum from a search about one site. It needn't be the lowest there, nor its charge the stable one. The cell has one defect for about 100 O, and a uniform background cancels any charge. Its O are matched to the perfect film's by the least movement, which also names any vacant site, and a distance from the defect is from the nearest of that site and its H. The O K edge is the absorption of X-rays by one O's 1s electron, in the dipole approximation, as the mean of three polarisations. The cell is made self-consistent, without spin, with a whole 1s electron or half of one taken from that O and from the cell, in the meta-GGA r²SCAN or LAK. With that density held, the empty levels are found at four special k-points. A line's energy is its level, plus the cost in total energy of the whole hole in the same functional, plus one constant for each method, which puts crystalline ZnO's highest peak at 537.6 eV, the median of seven published spectra, which span 1.1 eV. Lines are Gaussians, 1 eV wide at half height, and there are no vibrations or excitations of a second electron. Everything is for 528 to 548 eV. The edge is where the cross-section first reaches 0.25 Mb, the mean energy is weighted by it, and a peak is a maximum that stands out by 3% of the highest. An initial-state shift is the depth of r²SCAN's 1s level with no hole, less the mean in the perfect cell. For that, the levels of the half of the atoms that lie furthest from the defect are aligned with the perfect cell's. The O is the hydroxyl's, or at a vacancy the one within 4 Å whose level the vacancy changes most, up or down. It's compared with the O at the same site of the perfect film. A film's spectrum would be the mean over all its O. The initial-state shifts aren't corrected for the charged defect's periodic images or background. In, Ga and Zn count as bonded to O within 2.65, 2.35 and 2.5 Å, and to H within 2.45, 2.2 and 2.25, and H to O within 1.3.", "film's_making": "The film is modelled by 7 cubic, periodic and stoichiometric cells of 156 atoms, with no surface and no hydrogen of their own. A learned potential cooled each from a melt, at 10 K/ps from 1,900 to 700 K, at no pressure. 1 more of this film's cells was dropped for beginning to crystallise. r²SCAN relaxed the cells to zero pressure, though a cube keeps a shear stress of about 1 GPa, and aged them: it put a vacancy (neutral, and +2) or a proton at each O, or a hydride beside each metal atom, relaxed, undid that and relaxed again, and kept any form that was over 0.04 eV lower with no O–O or metal–metal bond. A wider search can still find lower ones. A sputtered or ALD film isn't made so, and its structure may differ.", "known_errors": "At three sites in r²SCAN with a whole hole, a 3×3×3 mesh in place of the four k-points changed the cross-section by 1% on average, and moved the edge and peaks by at most 0.1 eV, though a faint peak can come or go. No larger cell was tried, and no second code has repeated a spectrum.", "lab_check": "Six measured peaks of crystalline β-Ga₂O₃, In₂O₃ and Mg(OH)₂ were compared with our nearest ones. On the scale that we had fixed beforehand, from the highest peaks of ZnO and MgO, r²SCAN's with a whole hole were 1.0 eV off on average, or 30% of the peaks' spacing, which misses our bar of 15%. That matched different peaks of MgO, so after seeing the spectra we set the scale here on ZnO alone. On it the miss is 0.5 eV (15%) with a whole hole in either functional, which is no fresh test. Half a hole does as well on the oxides, but gives no separate first peak in the hydroxide. The heights weren't checked, and we found no measured spectrum of a film like these or of a defect.", "series": "O K edges: added H atoms in amorphous In–Zn oxide (In:Zn = 1:2)", "cell": {"name": "cell 7, site 140", "atoms_with_no_defect": "In24 Zn48 O84", "side_Å": 12.44, "film's_density_g/cm³": 6.17}, "charge": "+1", "hydrogen_is": "a hydroxyl", "atoms_within_4_Å_of_the_defect_or_described_below,_by_their_numbers_in_this_cell,_xyz_in_Å": "H 156: 0.00 0.00 0.00; O 79: 0.93 -0.07 -0.24; O 138: -0.84 2.27 0.47; Zn 30: 1.47 -2.00 0.41; In 4: 1.15 0.42 -2.28; Zn 31: -1.71 -1.89 0.58; Zn 49: 1.32 2.22 0.44; O 85: -1.54 -0.51 2.18; O 105: -2.55 -0.66 -0.69; O 147: -1.02 0.73 -2.49; O 108: -0.19 -2.82 -0.22; O 141: 1.50 -1.29 2.21; In 7: -2.36 1.58 -0.88; In 22: -1.35 1.75 2.53; O 126: 1.71 2.49 -1.49; Zn 45: 1.90 0.59 2.75; Zn 68: -0.17 -2.73 -2.12; O 73: 2.94 1.35 1.28; Zn 62: -0.17 -1.62 3.09; Zn 35: -2.18 -0.92 -2.75; O 142: 0.60 -1.45 -3.39; O 88: 3.00 -1.04 -2.08; O 113: 0.64 1.96 3.37", "about_this_form": ["The film doesn't go back once this defect is undone, so its changes include a lasting rearrangement."], "O": "atom 79", "is": "a hydroxyl's O", "neighbours_(and_how_many_O_each_metal_has)": "In at 2.10 Å (6 O), Zn at 2.11 Å (4 O), Zn at 2.43 Å (5 O); H at 0.968 Å", "from_the_defect_Å": 0.97, "in_the_perfect_film": "Zn at 1.95 Å (4 O), Zn at 2.03 Å (4 O), In at 2.06 Å (6 O), Zn at 2.26 Å (5 O)", "moved_from_there_Å": 0.95, "initial-state_shift_in_r²SCAN_eV": 0.55, "of_which_the_change_from_the_perfect_film_eV": 0.88, "absorption_in_the_perfect_film": {"cross-section_in_Mb_at_every_0.5_eV_from_528_eV": {"r²SCAN, whole hole": "0.00 0.00 0.00 0.00 0.02 0.07 0.15 0.31 0.54 0.79 0.95 0.90 0.83 0.79 0.79 0.73 0.57 0.49 0.49 0.48 0.47 0.45 0.41 0.41 0.50 0.59 0.59 0.60 0.62 0.60 0.59 0.57 0.49 0.46 0.45 0.39 0.38 0.41 0.40 0.38 0.39", "r²SCAN, half a hole": "0.00 0.00 0.01 0.02 0.06 0.12 0.21 0.34 0.53 0.79 1.01 1.04 0.96 0.90 0.93 0.84 0.71 0.65 0.61 0.58 0.56 0.51 0.45 0.51 0.61 0.64 0.67 0.71 0.72 0.72 0.70 0.64 0.60 0.56 0.48 0.45 0.48 0.48 0.45 0.45 0.45", "LAK, whole hole": "0.00 0.00 0.00 0.01 0.03 0.08 0.17 0.35 0.60 0.84 0.95 0.86 0.79 0.76 0.76 0.68 0.52 0.47 0.47 0.45 0.44 0.44 0.40 0.40 0.49 0.56 0.55 0.56 0.58 0.57 0.57 0.55 0.49 0.45 0.44 0.38 0.37 0.40 0.39 0.38 0.39"}, "peaks_in_eV_(and_Mb)": {"r²SCAN, whole hole": "533.1 (0.95), 541.9 (0.62), 546.6 (0.41)", "r²SCAN, half a hole": "533.3 (1.05), 535.0 (0.93), 541.8 (0.72), 546.2 (0.49)", "LAK, whole hole": "532.9 (0.95), 541.9 (0.58)"}, "edge_eV": {"r²SCAN, whole hole": 531.35, "r²SCAN, half a hole": 531.18, "LAK, whole hole": 531.24}, "mean_energy_eV": {"r²SCAN, whole hole": 538.72, "r²SCAN, half a hole": 538.77, "LAK, whole hole": 538.65}}, "absorption_with_the_defect": {"cross-section_in_Mb_at_every_0.5_eV_from_528_eV": {"r²SCAN, whole hole": "0.00 0.00 0.00 0.00 0.00 0.00 0.00 0.01 0.04 0.10 0.21 0.39 0.65 1.03 1.42 1.47 1.19 0.92 0.72 0.56 0.51 0.60 0.75 0.77 0.65 0.57 0.52 0.51 0.58 0.61 0.57 0.54 0.50 0.49 0.44 0.39 0.40 0.41 0.43 0.46 0.45", "r²SCAN, half a hole": "0.00 0.00 0.00 0.00 0.00 0.00 0.01 0.03 0.06 0.11 0.19 0.30 0.47 0.68 0.83 0.95 1.14 1.26 1.06 0.78 0.73 0.82 0.89 0.88 0.81 0.67 0.59 0.66 0.78 0.78 0.73 0.66 0.62 0.57 0.51 0.49 0.47 0.49 0.53 0.55 0.52", "LAK, whole hole": "0.00 0.00 0.00 0.00 0.00 0.00 0.00 0.01 0.04 0.11 0.21 0.40 0.67 1.08 1.50 1.49 1.14 0.86 0.68 0.54 0.48 0.55 0.69 0.76 0.66 0.57 0.52 0.49 0.53 0.58 0.56 0.52 0.50 0.49 0.46 0.40 0.39 0.41 0.42 0.44 0.45"}, "peaks_in_eV_(and_Mb)": {"r²SCAN, whole hole": "535.3 (1.51), 539.3 (0.79), 542.4 (0.61)", "r²SCAN, half a hole": "536.4 (1.27), 539.1 (0.89), 542.2 (0.79)", "LAK, whole hole": "535.2 (1.57), 539.4 (0.76), 542.6 (0.58)"}, "edge_eV": {"r²SCAN, whole hole": 533.14, "r²SCAN, half a hole": 533.31, "LAK, whole hole": 533.12}, "mean_energy_eV": {"r²SCAN, whole hole": 539.33, "r²SCAN, half a hole": 539.93, "LAK, whole hole": 539.28}}, "change_from_the_perfect_film_eV": {"edge": {"r²SCAN, whole hole": 1.79, "r²SCAN, half a hole": 2.13, "LAK, whole hole": 1.88}, "mean energy": {"r²SCAN, whole hole": 0.61, "r²SCAN, half a hole": 1.16, "LAK, whole hole": 0.63}}, "run_times": ["r²SCAN ground state, with core levels and field gradients, in VASP, 2 runs (156 to 157 atoms): 491 to 590 s each on 16 vCPUs (AMD EPYC, Intel Xeon).", "r²SCAN single point with a core hole, and its absorption at that density, in VASP, 2 runs (156 to 157 atoms): 1,306 to 1,521 s each on 16 vCPUs (AMD EPYC, Intel Xeon).", "r²SCAN single point with half a core hole, and its absorption at that density, in VASP, 2 runs (156 to 157 atoms): 1,382 to 1,835 s each on 16 vCPUs (AMD EPYC, Intel Xeon).", "LAK single point with a core hole, and its absorption at that density, in VASP, 2 runs (156 to 157 atoms): 1,359 to 1,533 s each on 16 vCPUs (AMD EPYC, Intel Xeon).", "LAK ground state, with core levels and field gradients, in VASP, 2 runs (156 to 157 atoms): 960 to 974 s each on 16 vCPUs (AMD EPYC, Intel Xeon)."]}